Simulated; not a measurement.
{"formula": "KPu2S3", "space_group": "P6_3/mmc", "property": "band gap", "method": {"name": "HSE06, without phonons or spin–orbit coupling", "program": "dft", "known_error": "In our tests HSE06 left no gap in two magnets that are measured to have one of about 1 eV or more."}, "notes": ["The calculation keeps the crystal's symmetry, so it could miss a gap that needs orbitals or charges to order, or atoms to pair.", "The remaining notes are on the crystal's structure and ground state.", "A partly filled 5f shell has several states in r²SCAN, and a calculation can end in one that is up to 0.1 eV per atom above the lowest, with another gap and another ranking of the magnetic orders. In our tests, r²SCAN's volumes for metals with moments on plutonium ran from 6% too small to 10% too large.", "The ground state's moments on plutonium are the spins alone, without the orbital moments that spin–orbit coupling brings. The real moments on plutonium, and their order, may be quite different, and in many such metals they vanish.", "DFT can miss strong correlation in the 5f bands of plutonium, so the real states at the Fermi level may be quite different.", "r²SCAN+rVV10 can give a metal moments that are too large, or that the real one lacks, and can choose the wrong order."], "caution": "The crystal's structure or ground state is in some doubt; see the notes after the results.", "structure": {"cell": {"a": 4.059, "c": 21.23}, "sites": [["K", "2b", 0, 0, 0.25], ["Pu", "4f", "1/3", "2/3", 0.0787], ["S", "2a", 0, 0, 0], ["S", "4f", "1/3", "2/3", 0.6487]], "relaxed_in": "r²SCAN+rVV10", "starting_structure": "a calculated one from the Alexandria database"}, "values": {"band_gap_eV": 0.0}, "ground_state": {"method": "r²SCAN+rVV10", "program": "dft", "energy_above_hull_meV_per_atom": 35, "band_gap_eV": 0.0, "band_gap_with_spin_orbit_eV": 0.0, "magnetic_order": "ferromagnetic", "kind_of_order_is_decided_in_this_method": false}, "notes_on_the_results": {"notes": ["It isn't counted as a half-metal in HSE06: the minority spin has a gap of 3.43 eV, but the Fermi level lies at or beyond its upper edge.", "The remaining notes are on the crystal's structure and ground state.", "The magnetic order is undecided, since the lowest states are too close to rank with confidence.", "A distortion to a lower symmetry shifts atoms by up to 0.02 Å, which is averaged out in the structure that is given."]}, "run_times": {"this_property": ["HSE06 single point with band energies, unfinished (12 atoms, 60 k-points, bands at 10 k-points, spin-polarised): 5.0 h on 16 vCPUs (Intel Xeon).", "PBEsol+U single point, 3 runs (12 atoms, 12 k-points, spin-polarised): 18 to 86 s each on 4 vCPUs (AMD EPYC), summing to 2.2 min.", "PBEsol+U search for the lowest filling of the orbitals (12 atoms, 12 k-points, spin-polarised, light settings): 2.3 min on 4 vCPUs (AMD EPYC).", "HSE06 single point with band energies, with its SCF unconverged, 2 runs (12 atoms, 60 k-points, bands at 10 k-points, spin-polarised): 1.8 to 3.4 min each on 32 vCPUs (AMD EPYC).", "HSE06 single point with band energies, 2 runs (12 atoms, 60 k-points, bands at 10 k-points, spin-polarised): 69 to 95 min each on 32 vCPUs.", "Together these used 170 vCPU-hours."]}}